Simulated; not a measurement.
{"formula": "C2H8NO6P", "space_group": "P2_1/c", "property": "refractive index and optical absorption", "method": {"name": "r²SCAN+rVV10 by independent particles, moved to HSE06's gap, without excitons, local fields, phonons or spin–orbit coupling", "program": "dft", "known_error": "In our tests on three crystals of molecules or rare-gas atoms the refractive index was 6 to 9% too high, partly because their relaxed cells are denser than the measured ones."}, "notes": ["The onsets rest on HSE06's gap, which is too narrow in such crystals, and leave out excitons, which lower a real edge and so take back much of that error, or reverse it. In our two tests, that gap lay 0.3 and 0.4 eV above the measured edge of absorption.", "Coordinates of k are in the reciprocal axes of the conventional cell.", "The remaining notes are on the crystal's structure and ground state.", "In a crystal of molecules, the gap in r²SCAN+rVV10 was typically 35 to 45% narrower than by G₀W₀ in our tests."], "structure": {"cell": {"a": 4.45, "b": 19.75, "c": 7.822, "beta": 109.32}, "sites": [["C", "4e", 0.0214, 0.1025, 0.1329], ["C", "4e", 0.0234, 0.0544, 0.2831], ["H", "4e", 0.114, 0.1028, 0.9107], ["H", "4e", 0.1389, 0.5131, 0.2798], ["H", "4e", 0.2501, 0.7047, 0.225], ["H", "4e", 0.2244, 0.7274, 0.5925], ["H", "4e", 0.262, 0.0331, 0.3439], ["H", "4e", 0.3497, 0.595, 0.821], ["H", "4e", 0.5105, 0.715, 0.1098], ["H", "4e", 0.4729, 0.2345, 0.7107], ["P", "4e", 0.1527, 0.1234, 0.5836], ["O", "4e", 0.0291, 0.632, 0.785], ["O", "4e", 0.0907, 0.9162, 0.5842], ["O", "4e", 0.1056, 0.6583, 0.3907], ["O", "4e", 0.1649, 0.0758, 0.0273], ["O", "4e", 0.2627, 0.1878, 0.5218], ["O", "4e", 0.4378, 0.0732, 0.6654], ["N", "4e", 0.378, 0.7392, 0.1785]], "relaxed_in": "r²SCAN+rVV10", "starting_structure": "a measured one from the Crystallography Open Database"}, "values": {"refractive_index_at_long_wavelengths": 1.52, "electronic_permittivity": 2.33, "refractive_index_at_589_nm": 1.54, "refractive_index_at_589_nm_by_polarisation": {"at 44° from a": 1.49, "along b": 1.55, "at 24° from c": 1.56}, "birefringence_at_long_wavelengths": 0.067, "birefringence_at_589_nm": 0.07, "abbe_number": 77, "onset_of_direct_absorption_at_1_per_μm_eV": 7.21, "onset_above_band_gap_eV": 0.06, "onset_of_direct_absorption_at_10_per_μm_eV": 8.33, "direct_absorption_at_589_nm_per_μm": 0, "efficiency_of_an_ideal_solar_cell_0.5_μm_thick_by_direct_absorption_percent": 0.0}, "ground_state": {"method": "r²SCAN+rVV10", "program": "dft", "energy_above_hull_meV_per_atom": 79, "magnetic_order": "none"}, "notes_on_the_results": {"notes": ["Every transition is moved up by 1.36 eV, which makes the least direct gap 7.16 eV, as in HSE06. That is also its band gap, to within 0.02 eV.", "The transition across r²SCAN+rVV10's least direct gap, at the zone-boundary point k = (0.5, 0, 0), is forbidden or nearly so: its Kane energy 2|p|²/m is under 0.01 eV. The first transition at that point whose mean Kane energy is 1 eV or more lies 1.20 eV higher.", "Some polarisation reaches 1 per μm at 7.20 eV, and at 7.54 eV all of them do, a spread of 0.34 eV. The first polarisation lies at 25° from c and the last at 37° from a, 83° apart.", "Up to 14 eV, the mean ε₂, smoothed by 0.1 eV, has peaks of 2.1 at 8.6 eV and 2.5 at 11.7 eV."]}, "run_times": {"this_property": ["HSE06 single point with band energies (72 atoms, 12 k-points, bands at 7 k-points): 43 s on 32 vCPUs (Intel Xeon).", "r²SCAN+rVV10 single point with independent-particle optics (72 atoms, 28 k-points, 298 bands, k·p interpolation between the k-points): 67 s on 16 vCPUs (Intel Xeon).", "r²SCAN+rVV10 single point with independent-particle optics (72 atoms, 28 k-points, 1 k-point for the optics, 121 empty bands): 39 s on 16 vCPUs (Intel Xeon).", "Together these used 51 vCPU-minutes."]}}